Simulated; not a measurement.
{"formula": "YAl3", "space_group": "P6_3/mmc", "property": "electric field gradients and quadrupole couplings", "method": {"name": "r²SCAN", "program": "dft", "known_error": "In our tests on 74 crystals, 83 quadrupole couplings of various elements lay typically 10% from the measured ones, and within 25% four times in five, though small ones can be far off."}, "notes": ["The gradients are for atoms at rest. Vzz is the tensor's principal value of largest size. A coupling is the size of eQVzz/h, for the isotope's tabulated quadrupole moment Q (Stone, IAEA, INDC(NDS)-0833, 2021). A site's number counts its element's sites in the structure's order.", "The remaining notes are on the crystal's structure and ground state.", "A crystal with this formula and space group has been made, but this one began from another, predicted structure, and needn't have the same arrangement of atoms."], "caution": "Some of these results are doubtful; see the notes after them.", "structure": {"cell": {"a": 6.111, "c": 9.521}, "sites": [["Y", "2a", 0, 0, 0], ["Y", "2c", "1/3", "2/3", 0.25], ["Al", "6g", 0.5, 0, 0], ["Al", "6h", 0.8156, 0.6312, 0.25]], "relaxed_in": "r²SCAN", "starting_structure": "a guess, made by putting other elements into another crystal's structure, and relaxing or resizing it with learned potentials"}, "values": {"sites": {"Y1": {"Vzz_1e21_V_per_m2": 3.58, "asymmetry": 0.0}, "Y2": {"Vzz_1e21_V_per_m2": -1.79, "asymmetry": 0.0}, "Al1": {"Vzz_1e21_V_per_m2": 1.99, "asymmetry": 0.27, "Vzz_axis": "at 45° to its shortest bond (to Al)", "isotope": "27Al", "quadrupole_coupling_size_MHz": 7.05, "highest_NQR_line_MHz": 2.09}, "Al2": {"Vzz_1e21_V_per_m2": -0.83, "asymmetry": 0.83, "Vzz_axis": "at right angles to c", "isotope": "27Al", "quadrupole_coupling_size_MHz": 2.93, "highest_NQR_line_MHz": 0.797}}}, "ground_state": {"method": "r²SCAN", "program": "dft", "energy_above_hull_meV_per_atom": 15, "magnetic_order": "none"}, "notes_on_the_results": {"notes": ["By Löwdin's projections, Al1's p orbital along the axis of Vzz holds 0.61 electrons, and the two across it 0.75 each on average; Al2's p orbital along the axis of Vzz holds 0.75 electrons, and the two across it 0.70 each on average. These counts move charge from anions to cations, so they compare only between sites with like neighbours, and to about 0.03 electron. In our tests an imbalance of under 0.2 electron followed the gradient poorly.", "At Y1 and Y2, a coarser mesh of k-points may change the gradient by up to a quarter, or by 0.04 × 10²¹ V/m² where it is small.", "Where the asymmetry is near 1, Vzz's sign and axis say little.", "The remaining notes are on the crystal's structure and ground state.", "The crystal lies 15 meV per atom above another structure of this formula, one from the Materials Project in space group P6_3/mmc too but with its atoms arranged differently."]}, "run_times": {"this_property": ["r²SCAN single point with electric field gradients (16 atoms, 847 k-points): 7 s on 16 vCPUs (AMD EPYC).", "r²SCAN single point with electric field gradients (16 atoms, 384 k-points): 17 s on 4 vCPUs (Intel Xeon).", "r²SCAN single point (16 atoms, 384 k-points): 19 s on 4 vCPUs (Intel Xeon).", "Together these used 4.3 vCPU-minutes."]}}